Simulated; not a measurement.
{"formula": "ScZr2Ru3", "space_group": "P4/mmm", "property": "optical response and colour of a metal", "method": {"name": "r²SCAN", "program": "dft", "known_error": "In our tests on 21 metals, its reflectance near 633 nm missed the measured one by 4 percentage points in the median, but by 19 to 28 in copper, TiN and AuAl₂, and in an earlier test by 38 in VN."}, "notes": ["The spectrum is that of independent particles, without local fields or spin–orbit coupling. The free electrons' damping isn't calculated, but taken as 0.1 eV. The transitions between bands are smeared by 0.1 eV, and their lifetimes, which would smooth peaks and dips, are left out.", "A reflectance is a flat surface's at normal incidence, and the colour is that of its mirror reflection in daylight. They and ε are means over polarisations. The film is free-standing and has that mean ε, and the sunlight is AM1.5G. The sphere is far smaller than the wavelength, and a value for a range is a mean over photon energy. The dip is the lowest clear local minimum from 390 to 750 nm, and its place is only rough.", "The lowest plasmon is taken as the first energy at which ε₁ rises through zero with an ε₂ under 2, or under 5 if that zero is sharp. The strongest peak of energy loss can lie far higher. Over 8 eV ε₁ often grazes zero, so the plasmon can be many eV wide, and another zero could have counted. Its energy hasn't been tested against measurement."], "structure": {"cell": {"a": 3.242, "c": 9.71}, "sites": [["Sc", "1a", 0, 0, 0], ["Zr", "2g", 0, 0, 0.3295], ["Ru", "1d", 0.5, 0.5, 0.5], ["Ru", "2h", 0.5, 0.5, 0.169]], "relaxed_in": "r²SCAN", "starting_structure": "a calculated one from the Open Quantum Materials Database"}, "values": {"unscreened_plasma_energy_of_free_electrons_eV": 5.27, "least_unscreened_plasma_energy_over_polarisations_eV": 5.07, "polarisation_of_plasmon_and_onset": "none, as they are those of the mean ε", "lowest_plasmon_eV": 11.73, "interband_onset_eV": null, "reflectance_percent": {"450 nm": 46, "550 nm": 47, "633 nm": 54, "650 nm": 55}, "permittivity_at_633_nm": {"ε1": 1.9, "ε2": 23}, "dip_in_reflectance": {"wavelength_nm": 480, "reflectance_percent": 46}, "interband_ε2": {"0.5 eV": 29, "0.75 eV": 18, "1 eV": 10, "1.25 eV": 18, "1.5 eV": 25, "2 eV": 21, "3 eV": 19, "5 eV": 13}, "colour_CIELAB": {"L*": 75, "a*": 5, "b*": 2, "C*": 5}, "sunlight_absorbed_by_an_opaque_piece_percent": 46, "daylight_through_a_10_nm_film_percent": 25, "width_of_hyperbolic_range_eV": 0.0, "absorption_of_a_small_sphere_in_water_um2_per_um3": {"400 to 700 nm": 11, "700 to 1350 nm": 5.4}, "mean_interband_ε2_from_800_to_2500_nm": 18}, "ground_state": {"method": "r²SCAN", "program": "dft", "energy_above_hull_meV_per_atom": 8, "magnetic_order": "none"}, "notes_on_the_results": {"notes": ["The free electrons' plasma energy is 5.27 eV (5.4 across c and 5.1 along c). The mean ε₁ first rises through zero at 1.04 eV, but with an ε₂ of 13 that is too damped to count as a plasmon. The lowest zero that is sharp, or has little loss, is the plasmon at 11.73 eV.", "Up to 8 eV, the mean ε₂ of the transitions between bands has local peaks of 27 at 1.7 eV and 25 at 3.8 eV. It is already over 1 at 0.3 eV, the lowest energy that is looked at, so no onset is given. A clear window, in which it stays under 1 just above the plasmon, is looked for only where the plasmon lies under 5 eV.", "Between 0.5 and 5 eV, a small sphere of it in water absorbs with its most prominent peak at 1.01 eV, where its cross-section for each volume is 8.3 μm² per μm³ and ε is −3.3 + 13i for the polarisation that absorbs most. By 5 eV that cross-section has risen further, to 40. The sphere's plasmon needs ε₁ near −3.5 and a small ε₂.", "From 3.88 eV to 3.95 eV, ε₁ is negative for one polarisation and positive for another. But to count as hyperbolic it has to be larger in size than ε₂ in both, and no such range is 0.05 eV wide. Within that stretch it comes nearest at 3.92 eV, where ε is −1.1 + 24i across c and 0.82 + 24i along c.", "The remaining notes are on the crystal's structure and ground state.", "The crystal lies 8 meV per atom above another structure of this formula, one from Alexandria in space group P-3m1."]}, "run_times": {"this_property": ["r²SCAN single point with independent-particle optics (6 atoms, 588 k-points, 147-point k-mesh for the optics, 103 bands, k·p interpolation between the k-points): 46 s on 4 vCPUs (AMD EPYC)."]}}